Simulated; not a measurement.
{"formula": "NaTlBeF4", "space_group": "P2_1/m", "property": "electric field gradients and quadrupole couplings", "method": {"name": "r²SCAN+rVV10", "program": "dft", "known_error": "In our tests on 74 crystals, 83 quadrupole couplings of various elements lay typically 10% from the measured ones, and within 25% four times in five, though small ones can be far off."}, "notes": ["The gradients are for atoms at rest. Vzz is the tensor's principal value of largest size. A coupling is the size of eQVzz/h, for the isotope's tabulated quadrupole moment Q (Stone, IAEA, INDC(NDS)-0833, 2021). A site's number counts its element's sites in the structure's order.", "Spin–orbit coupling is left out, which can move the gradients at and beside Tl. In our tests it moved some heavy elements' by next to nothing, and Bi's in Bi₂Se₃ by over half.", "We haven't compared a gradient at Tl with measurement, so the known error doesn't cover it.", "The remaining notes are on the crystal's structure and ground state.", "Without spin–orbit coupling, the gap in r²SCAN+rVV10 of a halide of Tl or Pb is typically about 10% too narrow.", "With spin–orbit coupling a gap in r²SCAN+rVV10 is usually too narrow, so it needn't be nearer the real one than the gap without."], "caution": "Some of these results are doubtful; see the notes after them.", "structure": {"cell": {"a": 4.958, "b": 5.361, "c": 7.309, "beta": 100.31}, "sites": [["Na", "2e", 0.1893, 0.25, 0.4777], ["Tl", "2e", 0.7889, 0.25, 0.885], ["Be", "2e", 0.6642, 0.25, 0.3147], ["F", "2e", 0.3721, 0.25, 0.2024], ["F", "2e", 0.6499, 0.25, 0.5273], ["F", "4f", 0.168, 0.5166, 0.718]], "relaxed_in": "r²SCAN+rVV10", "starting_structure": "a calculated one from the Alexandria database"}, "values": {"sites": {"Na": {"Vzz_1e21_V_per_m2": -0.72, "asymmetry": 0.75, "Vzz_axis": "at 86° to its shortest bond (to F)", "isotope": "23Na", "quadrupole_coupling_size_MHz": 1.82, "highest_NQR_line_MHz": 0.992}, "Tl": {"Vzz_1e21_V_per_m2": 7.19, "asymmetry": 0.82}, "Be": {"Vzz_1e21_V_per_m2": 0.118, "asymmetry": 0.6, "isotope": "9Be", "quadrupole_coupling_size_MHz": 0.152, "highest_NQR_line_MHz": 0.08}, "F1": {"Vzz_1e21_V_per_m2": 4.44, "asymmetry": 0.24}, "F2": {"Vzz_1e21_V_per_m2": 5.88, "asymmetry": 0.1}, "F3": {"Vzz_1e21_V_per_m2": 5.01, "asymmetry": 0.18}}}, "ground_state": {"method": "r²SCAN+rVV10", "program": "dft", "energy_above_hull_meV_per_atom": 14, "magnetic_order": "none"}, "notes_on_the_results": {"notes": ["Where the asymmetry is near 1, Vzz's sign and axis say little."]}, "run_times": {"this_property": ["r²SCAN+rVV10 single point with electric field gradients (14 atoms, 192 k-points): 9 s on 16 vCPUs (Intel Xeon)."]}}